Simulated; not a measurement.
{"formula": "ScMg2", "space_group": "C2/m", "property": "Bader charges", "method": {"name": "r²SCAN, with Bader's analysis of the density", "program": "our DFT code", "known_error": "In our tests on over 100 crystals, our DFT code's and VASP's mean charges of an element differed by 0.01 e in the median, and by about 0.3 e at most, in perchlorates, where our DFT code's match a calculation with all the electrons."}, "notes": ["Sites are numbered by element in the order of the structure's list, and are given only where an element's atoms differ by 0.05 e or more.", "A Bader charge is not an oxidation state: in a salt it's usually smaller, and in an alloy it also counts how the atoms share the space.", "Our own script averages the atoms' charges, and gives any maximum of the density on a bond between two like atoms of a non-metal or metalloid to those atoms.", "Electrons between the atoms, as in an electride, count as an atom's unless the density has a maximum there.", "The remaining notes are on the crystal's structure and ground state.", "r²SCAN can give a metal moments that are too large, or that the real one lacks, and can choose the wrong order."], "caution": "Some of these results are doubtful; see the notes after them.", "values": {"mean_charges_e": {"Sc": null, "Mg": -0.05}, "charges_of_unlike_sites_e": {"Mg1": 0.25, "Mg2": -0.36}, "mean_basin_volumes_Å3": {"Sc": 19.6, "Mg": 22.7}, "electrons_outside_the_atoms_per_formula_unit": null}, "structure": {"cell": {"a": 11.746, "b": 3.222, "c": 7.684, "beta": 105.22}, "sites": [["Sc", "4i", 0.1397, 0, 0.0293], ["Mg", "4i", 0.1926, 0, 0.6374], ["Mg", "4i", 0.4726, 0, 0.6943]], "relaxed_in": "r²SCAN", "starting_structure": "a calculated one from the Alexandria database"}, "ground_state": {"method": "r²SCAN", "program": "our DFT code", "energy_above_hull_meV_per_atom": 16, "magnetic_order": "antiferromagnetic"}, "notes_on_the_results": {"notes": ["The density has maxima away from the nuclei, whose 0.58 electrons per formula unit belong to no atom.", "Some are so faint that a small change of the density could remove them. Sc has +0.68 e with them and about +0.25 without, so its charge is not settled.", "The basins leave out 7% of the cell, where the density is under 0.001 electrons per bohr³ or belongs to no atom.", "The remaining notes are on the crystal's structure and ground state.", "Another structure of this formula, one built by analogy in space group I4/mmm, lies 10 meV per atom below the crystal."]}, "run_times": {"this_property": ["Our DFT code, r²SCAN single point with Bader charges (12 atoms, 384 k-points, spin-polarised): 98 s on 16 vCPUs (Intel Xeon)."]}}